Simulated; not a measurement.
{"formula": "PdSbO4", "space_group": "P2/c", "property": "a calculation that gave no result", "of": {"calculation": "magnetocrystalline anisotropy", "settings": {"functional": "r2SCAN", "self-consistent": false}}, "method": {"name": "magnetocrystalline anisotropy, for the crystal as relaxed in r²SCAN", "program": "dft"}, "notes": ["The remaining notes are on the crystal's structure and ground state.", "r²SCAN can choose the wrong magnetic order, or give one to a crystal that really has none."], "caution": "The crystal's structure or ground state is in some doubt; see the notes after the results.", "structure": {"cell": {"a": 4.647, "b": 5.758, "c": 5.177, "beta": 93.55}, "sites": [["Pd", "2e", 0, 0.1539, 0.25], ["Sb", "2f", 0.5, 0.6548, 0.25], ["O", "4g", 0.2386, 0.114, 0.5818], ["O", "4g", 0.2758, 0.3941, 0.0641]], "relaxed_in": "r²SCAN", "starting_structure": "a calculated one from the Open Quantum Materials Database"}, "ground_state": {"method": "r²SCAN", "program": "dft", "energy_above_hull_meV_per_atom": 43, "magnetic_order": "antiferromagnetic"}, "notes_on_the_results": {"notes": ["The anisotropy is not settled, since second variation couldn't be solved, and self-consistent runs alone aren't made for an order of so low a symmetry. The finest k-mesh has 75 points, with a smearing of 0.05 eV.", "The remaining notes are on the crystal's structure and ground state.", "The crystal lies 43 meV per atom above another structure of this formula, one from OQMD in space group I4_1md.", "Without a U, the gap in r²SCAN of a compound with moments on an open d shell can be several times too narrow."]}, "run_times": {"this_calculation": ["r²SCAN single point with force-theorem magnetic anisotropy, stopped by an error (24 atoms, 75 k-points, spin-polarised): 69 s on 16 vCPUs (Intel Xeon).", "r²SCAN single point (24 atoms, 75 k-points, spin-polarised): 38 s on 16 vCPUs (Intel Xeon).", "pymatgen, Ewald sums of magnetic dipoles: 1 s on 4 vCPUs (Intel Xeon).", "Together these used 29 vCPU-minutes."]}}